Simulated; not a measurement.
{"formula": "Ba3Ta2S8", "space_group": "P2/m", "property": "dielectric response", "method": {"name": "r²SCAN perturbation theory for the field, and r²SCAN+rVV10 finite displacements for the vibrations, at 0 K", "program": "dft", "known_error": "In our tests against measurements, in r²SCAN, electronic permittivities over 5, in transition metals' compounds, were typically 16% too high (12 crystals)."}, "notes": ["In our tests on crystals that have gaps under 1.5 eV and no Pb or Bi, the electronic permittivity was up to 40% off.", "The indices and the reflectance, at normal incidence, hold well below the gap and above the vibrations, and the polarisability is by Clausius and Mossotti's relation. A single permittivity is a mean over directions, and the single index and the reflectance follow from the mean electronic permittivity. The principal indices are listed lowest first, and the birefringence is their spread.", "Tensors have x along a and y in the plane of a and b, and a Born tensor is that of the atom at its site's listed position, with a row for each direction of the field. An element's sites are numbered in the structure's order.", "The listed frequencies are harmonic, at Γ and transverse, with each degenerate set given once, and a negative one is imaginary. Stability away from Γ wasn't calculated.", "The values leave out spin–orbit coupling."], "caution": "Some of these results are doubtful; see the notes after them.", "values": {"static_permittivity": null, "electronic_permittivity": 7.02, "ionic_permittivity": null, "refractive_index": 2.65, "principal_refractive_indices": [2.592, 2.673, 2.684], "birefringence": 0.092, "reflectance_below_the_gap": 0.204, "electronic_polarisability_Å3_per_formula_unit": 52.0, "static_permittivity_tensor": null, "electronic_permittivity_tensor": [[6.92, 0, 0.24], [0, 7.14, 0], [0.24, 0, 7.01]], "born_charges_e": [{"site": "Ba1", "mean": 3.54, "tensor": [[4.49, 0, -0.41], [0, 2.25, 0], [0.26, 0, 3.88]]}, {"site": "Ba2", "mean": 3.02, "tensor": [[3.41, 0, 0.66], [0, 2.99, 0], [0.76, 0, 2.66]]}, {"site": "Ba3", "mean": 2.83, "tensor": [[1.99, 0, -0.51], [0, 3.38, 0], [-0.6, 0, 3.12]]}, {"site": "Ba4", "mean": 3.07, "tensor": [[2.98, 0, -0.46], [0, 2.97, 0], [-0.27, 0, 3.26]]}, {"site": "Ba5", "mean": 2.9, "tensor": [[2.0, 0, -0.5], [0, 3.48, 0], [-0.37, 0, 3.23]]}, {"site": "Ta1", "mean": 6.56, "tensor": [[7.08, 0, 1.63], [0, 5.45, 0], [1.47, 0, 7.16]]}, {"site": "Ta2", "mean": 6.33, "tensor": [[6.38, 0, 1.9], [0, 5.18, 0], [2.02, 0, 7.45]]}, {"site": "Ta3", "mean": 4.8, "tensor": [[4.19, 0, 0.39], [0, 5.1, 0], [0.2, 0, 5.12]]}, {"site": "Ta4", "mean": 5.0, "tensor": [[4.43, 0, -0.38], [0, 5.92, 0], [-0.28, 0, 4.64]]}, {"site": "S1", "mean": -2.45, "tensor": [[-1.63, 0, 0.06], [0, -1.45, 0], [-0.13, 0, -4.27]]}, {"site": "S2", "mean": -2.64, "tensor": [[-3.06, 0, 0.24], [0, -1.54, 0], [0.12, 0, -3.32]]}, {"site": "S3", "mean": -2.46, "tensor": [[-4.23, 0, 1.21], [0, -1.36, 0], [0.41, 0, -1.78]]}, {"site": "S4", "mean": -2.53, "tensor": [[-2.18, 0, -0.11], [0, -1.5, 0], [0.2, 0, -3.92]]}, {"site": "S5", "mean": -2.16, "tensor": [[-2.28, 0.78, 0.04], [0.82, -2.72, -0.5], [-0.17, -0.24, -1.47]]}, {"site": "S6", "mean": -2.47, "tensor": [[-1.5, -0.38, -0.15], [-0.17, -3.37, -1.5], [0.08, -1.36, -2.54]]}, {"site": "S7", "mean": -2.65, "tensor": [[-2.52, -0.67, -0.38], [-0.51, -3.13, 0.55], [-0.54, 0.33, -2.3]]}, {"site": "S8", "mean": -2.6, "tensor": [[-2.13, -0.11, -0.59], [-0.23, -2.98, 0.79], [-0.32, 0.92, -2.69]]}], "infrared_active_frequencies_cm-1": [-42, -40, 8, 31, 35, 39, 41, 50, 54, 55, 61, 64, 67, 72, 73, 75, 77, 79, 82, 82, 86, 92, 92, 95, 101, 101, 120, 120, 127, 128, 142, 155, 167, 175, 181, 182, 188, 191, 196, 206, 211, 218, 219, 222, 234, 236, 250, 262, 275, 282, 314, 325, 337, 349, 363, 366, 373, 386, 427, 432], "permittivity_that_each_adds": null, "other_optical_frequencies_cm-1": [28, 39, 45, 51, 57, 59, 61, 63, 65, 69, 75, 79, 79, 85, 85, 86, 94, 98, 98, 105, 111, 117, 125, 132, 134, 140, 146, 151, 166, 170, 185, 186, 191, 202, 215, 230, 236, 239, 249, 251, 280, 292, 293, 294, 326, 334, 368, 372, 383, 384, 395, 399, 429, 440], "highest_polar_longitudinal_frequency_cm-1": 439}, "structure": {"cell": {"a": 11.969, "b": 6.859, "c": 12.598, "beta": 108.95}, "sites": [["Ba", "1a", 0, 0, 0], ["Ba", "2m", 0.0949, 0, 0.365], ["Ba", "2m", 0.4555, 0, 0.3095], ["Ba", "2n", 0.2205, 0.5, 0.6564], ["Ba", "2n", 0.3171, 0.5, 0.0363], ["Ta", "1d", 0.5, 0, 0], ["Ta", "1h", 0.5, 0.5, 0.5], ["Ta", "2m", 0.2292, 0, 0.8276], ["Ta", "2n", 0.2329, 0.5, 0.3235], ["S", "2m", 0.1757, 0, 0.6315], ["S", "2m", 0.3208, 0, 0.0461], ["S", "2n", 0.0764, 0.5, 0.3952], ["S", "2n", 0.4441, 0.5, 0.2991], ["S", "4o", 0.1148, 0.257, 0.8465], ["S", "4o", 0.1871, 0.2479, 0.1977], ["S", "4o", 0.3469, 0.254, 0.4845], ["S", "4o", 0.4086, 0.2421, 0.8541]], "relaxed_in": "r²SCAN+rVV10", "starting_structure": "a measured one from the Crystallography Open Database"}, "ground_state": {"method": "r²SCAN+rVV10", "program": "dft", "energy_above_hull_meV_per_atom": 0, "magnetic_order": "none"}, "notes_on_the_results": {"notes": ["The least direct gap is only 1.10 eV in r²SCAN+rVV10, whose gaps are usually too narrow, so the electronic permittivity and the figures that grow with it may be too large. In our tests r²SCAN's ε∞ was 7% above measurement in GaAs, but 29% in Cu₂O, whose band edge has d states.", "The static permittivity is too unsure to count as a result. A vibration at Γ is imaginary, at 42i cm⁻¹, so in r²SCAN+rVV10 the crystal would distort, unless zero-point motion or heat holds it. The ions' response holds only at a minimum. Moving the atoms along the vibration at 42i cm⁻¹ would lower the space group to P2. From the electrons and the real vibrations alone, the static permittivity would be 23.5 along b, and from 22.9 to 36.3 in the plane of a and c, with a mean of 27.6. That leaves out a polar vibration that came out imaginary or at zero, so a real crystal's value may be far higher for a field along that vibration's dipole.", "The lowest optical vibration's kinetic energy is 68% Ta, 21% S and 10% Ba, and the highest one's 94% S.", "By site, the lowest vibration's kinetic energy is 32% Ta1 and 23% Ta3.", "The structure's symmetry forbids piezoelectricity.", "The remaining notes are on the crystal's structure and ground state.", "At its size, the gap in r²SCAN+rVV10 is typically 20 to 40% too narrow, by our tests, and can be under half the real one."]}, "run_times": {"this_property": ["r²SCAN+rVV10 finite-difference Γ-point phonons with their ground state (39 atoms, 32 k-points): 26 min on 16 vCPUs (Intel Xeon).", "r²SCAN DFPT permittivity and Born charges with their ground state (39 atoms, 32 k-points, further k-points of its own for the field's response): 4.2 min on 16 vCPUs (Intel Xeon).", "Together these used 8.0 vCPU-hours."]}}